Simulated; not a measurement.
{"formula": "Cs2OsO2F4", "space_group": "I4/mmm", "property": "Bader charges", "method": {"name": "r²SCAN, with Bader's analysis of the density", "program": "our DFT code", "known_error": "In our tests on over 100 crystals, our DFT code's and VASP's mean charges of an element differed by 0.01 e in the median, and by about 0.3 e at most, in perchlorates, where our DFT code's match a calculation with all the electrons."}, "notes": ["A Bader charge is not an oxidation state: in a salt it's usually smaller, and in an alloy it also counts how the atoms share the space.", "Our own script averages the atoms' charges, and gives any maximum of the density on a bond between two like atoms of a non-metal or metalloid to those atoms.", "The values leave out spin–orbit coupling.", "The remaining notes are on the crystal's structure and ground state.", "The gap in r²SCAN is typically 20 to 30% too narrow, by our tests."], "caution": "The crystal's structure or ground state is in some doubt; see the notes after the results.", "structure": {"cell": {"a": 6.551, "c": 8.749}, "sites": [["Cs", "4d", 0, 0.5, 0.25], ["Os", "2a", 0, 0, 0], ["O", "4e", 0, 0, 0.1986], ["F", "8h", 0.2137, 0.2137, 0]], "relaxed_in": "r²SCAN", "starting_structure": "a calculated one, made by putting other elements into a structure from the Materials Project or the Crystallography Open Database and relaxing it with the learned potential PET-OMat"}, "values": {"mean_charges_e": {"Cs": 0.94, "Os": 2.67, "O": -0.86, "F": -0.7}, "mean_basin_volumes_Å3": {"Cs": 35.2, "Os": 10.2, "O": 17.4, "F": 16.0}}, "ground_state": {"method": "r²SCAN", "program": "our DFT code", "energy_above_hull_meV_per_atom": 9, "magnetic_order": "none"}, "notes_on_the_results": {"notes": ["The basins leave out 5% of the cell, where the density is under 0.001 electrons per bohr³.", "The remaining notes are on the crystal's structure and ground state.", "The crystal lies 9 meV per atom above another structure of this formula, one from Alexandria in space group C2/m."]}, "run_times": {"this_property": ["Our DFT code, r²SCAN single point with Bader charges (9 atoms, 192 k-points): 16 s on 4 vCPUs (Intel Xeon)."]}}